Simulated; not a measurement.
{"formula": "CeAuSn", "space_group": "P6_3mc", "property": "altermagnetism and spin splitting", "method": {"name": "r²SCAN", "program": "dft", "known_error": "Its classing of a given order agreed with a second analysis for all 137 antiferromagnets in our tests, so it is as sure as the calculated order and structure."}, "notes": ["These values belong to the calculated collinear order, which may well not be the real one, and another order would have others.", "The values leave out spin–orbit coupling.", "The remaining notes are on the crystal's structure and ground state.", "r²SCAN leaves the 4f electron of trivalent Ce at the Fermi level, which can make an insulator a metal. A partly filled 4f shell has several states in r²SCAN, and a calculation can end in one that is up to 0.1 eV per atom above the lowest.", "The ground state's two gaps alone don't show whether spin–orbit coupling has inverted the bands.", "In our tests on intermetallic compounds and pnictides of trivalent Ce, HSE06 closed so narrow a gap in about half, and widened it in most others. So the gap in r²SCAN can be too wide as well as too narrow, and the crystal may be a metal.", "r²SCAN can choose the wrong magnetic order, or give one to a crystal that really has none."], "caution": "The crystal's structure or ground state is in some doubt; see the notes after the results.", "structure": {"cell": {"a": 4.76, "c": 7.773}, "sites": [["Ce", "2a", 0, 0, 0], ["Au", "2b", "1/3", "2/3", 0.1907], ["Sn", "2b", "1/3", "2/3", 0.7768]], "relaxed_in": "r²SCAN", "starting_structure": "a measured one from the Crystallography Open Database"}, "values": {"is_altermagnet": false, "largest_spin_moment_within_a_sphere_μB": 1.04, "best_other_order_less_best_altermagnet_meV_per_magnetic_atom": -13}, "ground_state": {"method": "r²SCAN", "program": "dft", "energy_above_hull_meV_per_atom": 0, "magnetic_order": "antiferromagnetic", "kind_of_order_is_decided_in_this_method": false}, "notes_on_the_results": {"notes": ["In the calculated order, spins are parallel out to 3.89 Å, and opposed in 2/3 of the Ce–Ce pairs at 4.76 Å and in 2/3 at 6.15 Å. The real crystal's pattern can be another.", "It isn't an altermagnet, since a translation takes one spin's atoms to the other's, which makes the two spins' bands the same at every k-point. Of the orders that were searched, the best altermagnet lies 13 meV per Ce higher. That compares the best order of each sort on the structure and k-points of the search's rougher runs, and so leaves out what each gains by relaxing.", "The remaining notes are on the crystal's structure and ground state.", "The magnetic order is undecided, since the states that were compared may fill their orbitals differently."]}}